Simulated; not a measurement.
{"formula": "TlBr", "space_group": "Pm-3m", "property": "the electronic and static permittivities, Born charges and optical vibrations at Γ", "method": {"name": "the dielectric response, starting from the crystal as relaxed in r²SCAN+D3", "program": "our DFT code", "run_in": "r²SCAN+D3", "as_run": ["Our DFT code calculated the response to a field and the vibrations at Γ by perturbation theory in r²SCAN+D3, for the relaxed crystal."], "by_quantity": ["birefringence: r²SCAN+D3, of the electrons alone, at long wavelengths; in size", "refractive index: r²SCAN+D3, of the electrons alone, at long wavelengths"], "in_general": "Perturbation theory gives the electronic permittivity and, except in most magnets, the Born charges. Where it can't take the ground state's functional, another stands in. Harmonic vibrations give the ions' part. Against measurements, r²SCAN's electronic permittivity was typically 5% off (HSE06's 2%), at worst 31% high or 66% low, and the top frequency 3%. Across 120 crystals, r²SCAN's static permittivity was typically 4% off below 20, and 21% above. Our DFT code gives the electrons' response and force constants. A repeat uses VASP. Our own scripts take slopes where runs give only forces or Berry phases, impose symmetry and sum rules, find the modes, and apply Gonze and Lee's formulas."}, "notes": ["Our DFT code calculated the response to a field and the vibrations at Γ by perturbation theory in r²SCAN+D3, for the relaxed crystal."], "structure": {"cell": {"a": 3.962}, "sites": [["Tl", "1a", 0, 0, 0], ["Br", "1b", 0.5, 0.5, 0.5]], "relaxed_in": "r²SCAN+D3", "starting_structure": "a measured one from the Crystallography Open Database"}, "values": {"electronic_permittivity": 5.59, "static_permittivity": 42.2, "refractive_index": 2.365, "birefringence": 0, "lowest_optical_vibration_at_Γ_in_cm⁻¹": 41, "highest_vibration_at_Γ_without_the_longitudinal_shift_in_cm⁻¹": 41, "highest_vibration_at_Γ_with_the_longitudinal_shift_in_cm⁻¹": 112}, "notes_on_the_results": {"notes": ["Electronic permittivity ε∞, with the ions held: 5.59. Well below the gap and above the vibrations, the mean gives a refractive index of 2.365.", "Born charges in e, as means over directions: Tl +2.11, Br −2.11.", "Static permittivity, with the ions free and the cell held: 42.2. The ions' part comes from the vibration at 41 cm⁻¹, whose kinetic energy is 72% Br and 28% Tl.", "Optical vibrations at Γ, without the longitudinal shift, in cm⁻¹: 41* (×3). Those marked * are infrared-active. With the field that a long polar wave brings, the highest frequency in any direction is 112 cm⁻¹."]}, "run_times": {"this_calculation": ["Our DFT code, r²SCAN+D3 DFPT Γ-point phonons, permittivity and Born charges with their ground state (2 atoms, 256 k-points, 256-point k-mesh for the field's response in a reduced basis): 19 s on 4 vCPUs (Intel Xeon).", "Our DFT code, r²SCAN+D3 DFPT Γ-point phonons with their ground state (2 atoms, 11×11×11 k-mesh): 12 s on 4 vCPUs (Intel Xeon).", "Together these used 2.1 vCPU-minutes."]}}